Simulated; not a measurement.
{"formula": "LiIn2PaSe4", "space_group": "P2/m", "property": "relaxed structure and formation energy", "method": {"name": "r²SCAN+rVV10", "program": "dft", "known_error": "On compounds of Pa to Cm in our tests, with or without rVV10, it missed over 50 measured formation enthalpies by 0.07 to 0.08 eV per atom and 147 volumes by 2.2% on average. Its competing phases and elements may have used any of our builds. Put on one zero, their energies agreed within 0.13 meV per atom in nine of ten, but about one magnetic run in fifty ended in another state."}, "notes": ["A learned potential took the relaxation's first steps, and DFT finished it. No distortion of lower symmetry was looked for, except any that an order of spins or orbitals brings, so the crystal may be unstable against one.", "The values with spin–orbit coupling rest on a further run, with no atom moved. All the others leave it out. With Pa to Cm we haven't tested the coupling's effect on the formation energy against measurement, and it can differ much between functionals and between programs.", "The hull is built from a list of measured and predicted phases of these elements, in the same method. Most of those were relaxed by a learned potential and then loosely by DFT, which in a few left the potential's cell as it was.", "In our tests the cohesive energies of Th to Cm missed by up to 1 eV per atom.", "A label such as In1 counts that element's sites, in the structure's order.", "The formation energy is relative to bcc Li, fcc In, tetragonal Pa and trigonal Se.", "Our list of phases has no other structure of this formula, so none was compared.", "Few compounds of Pa have been made, so a missing competing phase is likelier than usual.", "Protactinium has no stable isotope, so this crystal is radioactive.", "Its two gaps alone don't show whether spin–orbit coupling has inverted the bands.", "With spin–orbit coupling a gap in r²SCAN+rVV10 is usually too narrow, unless the bands are inverted, so it needn't be nearer the real one than the gap without."], "caution": "Some of these results are doubtful; see the notes after them.", "structure": {"cell": {"a": 6.746, "b": 4.158, "c": 7.951, "beta": 106.82}, "sites": [["Li", "1a", 0, 0, 0], ["In", "1f", 0, 0.5, 0.5], ["In", "1g", 0.5, 0, 0.5], ["Pa", "1e", 0.5, 0.5, 0], ["Se", "2m", 0.2651, 0, 0.7937], ["Se", "2n", 0.2524, 0.5, 0.2107]], "relaxed_in": "r²SCAN+rVV10", "before_relaxation": {"source": "a calculated one from the Alexandria database", "space_group": "P2/m", "cell": {"a": 6.853, "b": 4.206, "c": 8.014, "beta": 106.75}, "sites": [["Li", "1a", 0, 0, 0], ["In", "1f", 0, 0.5, 0.5], ["In", "1g", 0.5, 0, 0.5], ["Pa", "1e", 0.5, 0.5, 0], ["Se", "2m", 0.2686, 0, 0.7963], ["Se", "2n", 0.253, 0.5, 0.2087]]}}, "values": {"formation_energy_eV_per_atom": -1.035, "energy_above_hull_meV_per_atom": 94, "cohesive_energy_eV_per_atom": 4.11, "band_gap_eV": 0.41, "gap_is_direct": false, "least_direct_gap_eV": 0.73, "density_g_per_cm3": 6.09, "volume_Å3_per_atom": 26.68, "magnetic_order": "none", "formation_energy_with_spin_orbit_eV_per_atom": -1.04, "band_gap_with_spin_orbit_eV": 0.26, "least_direct_gap_with_spin_orbit_eV": 0.6, "dimensions_of_bonding": 3, "is_polar": false, "nearest_neighbours_Å": {"Pa–Se": 2.69, "Li–Se": 2.75, "In–Se": 3.18}, "neighbours": {"Li": "6 Se (2 at 2.75 and 4 at 2.89 Å) [LiSe₆ octahedron]", "In1": "6 Se (2 at 3.23 and 4 at 3.25 Å) [InSe₆ octahedron, angles 77 to 103°]", "In2": "6 Se (2 at 3.18 and 4 at 3.19 Å) [InSe₆ octahedron, angles 75 to 105°]", "Pa": "6 Se (2 at 2.69 and 4 at 2.83 Å) [PaSe₆ octahedron, angles 86 to 94°]", "Se1": "1 Li at 2.75 Å, 2 Pa at 2.83 Å and 3 In (1 at 3.18 and 2 at 3.25 Å)", "Se2": "1 Pa at 2.69 Å, 2 Li at 2.89 Å and 3 In (2 at 3.19 and 1 at 3.23 Å)"}, "shortest_distances_of_other_pairs_Å": {"Li–Pa": 3.96, "In–In": 3.96}, "lowest_mixture_of_other_formulas": [{"formula": "InSe", "space_group": "R3m", "share_of_atoms": 0.333, "formation_energy_eV_per_atom": -0.654, "structure_is_from": "the Materials Project"}, {"formula": "Li3PaSe4", "space_group": "P2/c", "share_of_atoms": 0.333, "formation_energy_eV_per_atom": -1.506, "structure_is_from": "Alexandria"}, {"formula": "PaSe2", "space_group": "Pnma", "share_of_atoms": 0.25, "formation_energy_eV_per_atom": -1.637, "structure_is_by_analogy": true}, {"formula": "In", "share_of_atoms": 0.083}], "energy_above_that_mixture_meV_per_atom": 94}, "notes_on_the_results": {"notes": ["With a gap as narrow as this crystal's, r²SCAN+rVV10 can put the wrong valley lowest, as it does in Ge.", "Through its 6 Se, Li shares edges with 2 Li, 6 In and 4 Pa, and corners with 6 In. Through its 6 Se, In1 shares edges with 4 Li, 6 In and 2 Pa, and corners with 6 Pa. Through its 6 Se, In2 shares edges with 2 Li, 6 In and 4 Pa, and corners with 6 Li. Through its 6 Se, Pa shares edges with 4 Li, 6 In and 2 Pa, and corners with 6 In.", "No moments survive from a start with parallel spins.", "The band gap is indirect, from the zone-boundary point k = (0, 0, 0.5) to a point near k = (0.5, 0.37, −0.5). The least direct gap lies at the zone-boundary point k = (0, 0, 0.5). Here k is in the reciprocal axes of the conventional cell.", "In r²SCAN+rVV10, a gap as narrow as this crystal's is often half the real one, or less."]}, "run_times": {"relaxation_and_ground_state": ["The learned potential PET-MAD, first guess at the structure, which DFT may not use (8 atoms): 11 s on 4 vCPUs (AMD EPYC).", "r²SCAN+rVV10 single point, 2 runs (8 atoms): 13 s (60 k-points) and 17 s (48 k-points, spin-polarised) on 4 vCPUs (Intel Xeon).", "r²SCAN+rVV10 single point (8 atoms, 256 k-points): 5 s on 16 vCPUs (AMD EPYC).", "r²SCAN+rVV10 relaxation, 2 runs (8 atoms): 13 s (180 k-points, 2 steps) and 18 s (96 k-points, 8 steps) on 16 vCPUs (Intel Xeon).", "r²SCAN+rVV10 single point with band energies (8 atoms, 100 k-points, bands at 193 k-points): 10 s on 16 vCPUs (Intel Xeon).", "r²SCAN+rVV10 single point with band energies (8 atoms, 100 k-points, bands at 30 k-points): 25 s on 4 vCPUs (Intel Xeon).", "r²SCAN+rVV10+SOC single point with band energies, 2 runs (8 atoms, 60 k-points): 18 s (bands at 14 k-points) and 18 s (with a search for the band edges over many further k-points) on 16 vCPUs (Intel Xeon).", "Together these used 26 vCPU-minutes."]}}